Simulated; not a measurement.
{"formula": "CoRh6Pt2", "space_group": "C2/m", "property": "electric field gradients and quadrupole couplings", "method": {"name": "r²SCAN", "program": "dft", "known_error": "These runs use the DFT code's usual PAW data, as the ground state did."}, "notes": ["The gradients are for atoms at rest. Vzz is the tensor's principal value of largest size. A coupling is the size of eQVzz/h, for the isotope's tabulated quadrupole moment Q (Stone, IAEA, INDC(NDS)-0833, 2021). A site's number counts its element's sites in the structure's order.", "Spin–orbit coupling is left out, which can move the gradients at and beside Pt. In our tests it moved some heavy elements' by next to nothing, and Bi's in Bi₂Se₃ by over half.", "We haven't compared a gradient at Pt with measurement, so the known error doesn't cover it.", "The gradients are those of the magnetic state, whose order, uneven filling of the orbitals or slight distortion can give a site a gradient or an asymmetry that the structure's symmetry forbids. Where it makes a site's atoms differ, the largest is given. An NQR line leaves out the hyperfine field of that order, which would split it.", "The remaining notes are on the crystal's structure and ground state.", "r²SCAN puts the magnetic metals Cr, Fe and Co too low in energy beside many of their compounds, so one that has been made can seem unstable, most of all where that element is among its competing phases.", "r²SCAN can give a metal moments that are too large, or that the real one lacks, and can choose the wrong order."], "caution": "Some of these results are doubtful; see the notes after them.", "values": {"sites": {"Co": {"Vzz_1e21_V_per_m2": 4.84, "asymmetry": 0.32, "isotope": "59Co", "quadrupole_coupling_size_MHz": 49.2, "highest_NQR_line_MHz": 10.4}, "Rh1": {"Vzz_1e21_V_per_m2": -1.38, "asymmetry": 0.69}, "Rh2": {"Vzz_1e21_V_per_m2": 1.46, "asymmetry": 0.73}, "Rh3": {"Vzz_1e21_V_per_m2": -0.41, "asymmetry": 0.84}, "Pt": {"Vzz_1e21_V_per_m2": 1.06, "asymmetry": 0.97, "Vzz_axis": "towards a neighbouring Rh"}}}, "structure": {"cell": {"a": 11.401, "b": 3.827, "c": 6.034, "beta": 108.35}, "sites": [["Co", "2a", 0, 0, 0], ["Rh", "4i", 0.1137, 0, 0.6765], ["Rh", "4i", 0.2216, 0, 0.3277], ["Rh", "4i", 0.336, 0, 0.0019], ["Pt", "4i", 0.4442, 0, 0.6701]], "relaxed_in": "r²SCAN", "starting_structure": "a calculated one from the Alexandria database"}, "ground_state": {"method": "r²SCAN", "program": "dft", "energy_above_hull_meV_per_atom": 28, "magnetic_order": "ferromagnetic", "kind_of_order_is_decided_in_this_method": false}, "notes_on_the_results": {"notes": ["By Löwdin's projections in the DFT code, Pt's d orbitals hold 8.89 electrons, and dxy + dx²−y² − (dxz + dyz)/2 − dz² is +0.02, with z along the axis of Vzz. These counts move charge from anions to cations, so they compare only between sites with like neighbours, and to about 0.03 electron. A positive imbalance makes Vzz more positive, but uneven p orbitals, which aren't counted, often outweigh it.", "The gradient at Pt is what is left of large parts that cancel.", "At Co, Rh1, Rh2 and Rh3, a coarser mesh of k-points may change the gradient by up to a quarter, or by 0.04 × 10²¹ V/m² where it is small.", "Where the asymmetry is near 1, Vzz's sign and axis say little.", "The remaining notes are on the crystal's structure and ground state.", "The magnetic order is undecided, since the lowest states are too close to rank with confidence."]}, "run_times": {"this_property": ["r²SCAN single point with electric field gradients, 3 runs (9 atoms, 3,402 k-points, spin-polarised): 5.5 to 7.6 min each on 16 vCPUs (Intel Xeon), summing to 20 min.", "r²SCAN search for the lowest filling of the orbitals with electric field gradients (9 atoms, 3,402 k-points, spin-polarised): 5.7 min on 16 vCPUs (Intel Xeon).", "r²SCAN single point with electric field gradients on a coarser k-mesh as a check, 3 runs (9 atoms, 1,617 k-points, spin-polarised): 73 s to 2.4 min each on 16 vCPUs (Intel Xeon), summing to 5.4 min.", "r²SCAN search for the lowest filling of the orbitals with electric field gradients on a coarser k-mesh as a check (9 atoms, 1,617 k-points, spin-polarised): 4.9 min on 16 vCPUs (Intel Xeon).", "r²SCAN single point (9 atoms, 864 k-points, spin-polarised): 1.8 min on 16 vCPUs (AMD EPYC).", "Together these used 10 vCPU-hours."]}}